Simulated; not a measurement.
{"material": "amorphous Ni₅₀B₃₀W₂₀", "nominal_atomic_percent": {"B": 30.0, "Ni": 50.0, "W": 20.0}, "how_its_cells_were_made": "The learned potential PET-MAD-S 1.6 cooled 6 melts of about 100 atoms (starting temperature 3800 to 4200 K) at 100 to 120 K/ps, with its pressure corrected to DFT's, to 45% of their starting temperature, and then to 300 K in a few ps. VASP, in r²SCAN at one k-point, without spin, then relaxed each glass's atoms and volume at 0 K. So fast a quench leaves more disorder than a real glass has, and the composition may really crystallise or unmix.", "cell": "Number 5 of 6. One cell's values scatter about the glass's.", "atoms_in_the_cell": {"B": 30, "Ni": 50, "W": 20}, "structure": {"method": "A learned potential's quench, relaxed in r²SCAN by VASP.", "cubic_cell_side_angstrom": 10.056, "positions_angstrom": {"B": [[2.07, 8.21, 1.36], [7.54, 3.24, 0.9], [2.5, 1.28, 2.41], [9.22, 9.38, 0.77], [6.33, 2.34, 4.76], [7.15, 6.57, 0.01], [5.45, 8.25, 5.47], [6.83, 7.63, 2.86], [3.08, 3.78, 9.67], [7.11, 0.31, 8.18], [1.84, 1.06, 5.84], [6.12, 1.2, 1.25], [9.77, 5.07, 5.1], [8.19, 0.07, 4.57], [8.54, 7.93, 7.09], [0.08, 0.96, 0.6], [8.13, 1.96, 7.8], [1.99, 8.02, 8.27], [0.21, 5.58, 1.86], [5.23, 9.66, 1.57], [9.89, 5.14, 8.87], [3.64, 7.52, 1.9], [0.64, 8.15, 3.45], [5.59, 5.62, 0.15], [2.8, 5.16, 3.76], [0.67, 9.86, 6.26], [4.15, 4.55, 6.57], [9.77, 0.93, 5.24], [4.88, 1.75, 5.51], [3.76, 0.32, 8.98]], "Ni": [[8.53, 9.98, 6.7], [4.49, 2.21, 8.96], [4.03, 1.13, 0.84], [6.18, 6.26, 4.25], [3.37, 9.55, 2.3], [5.14, 0.61, 7.36], [1.14, 4.39, 0.61], [8.97, 3.91, 2.2], [0.74, 2.26, 2.02], [9.06, 9.18, 2.98], [1.05, 9.92, 1.94], [6.83, 9.95, 2.72], [1.43, 4.05, 8.29], [1.21, 9.99, 4.24], [8.94, 5.67, 0.45], [7.92, 7.88, 1.28], [5.51, 7.57, 1.16], [5.66, 9.73, 9.6], [4.42, 5.77, 2.6], [1.18, 6.64, 9.56], [7.14, 4.44, 9.27], [2.27, 0.02, 7.7], [8.06, 1.98, 5.72], [5.06, 8.36, 3.47], [0.04, 2.99, 4.95], [8.28, 1.23, 1.27], [9.71, 8.34, 5.29], [3.58, 5.67, 0.32], [1.95, 8.19, 6.17], [3.47, 8.42, 9.95], [5.69, 6.98, 8.77], [0.94, 4.4, 3.32], [2.6, 8.0, 3.7], [8.31, 6.43, 5.82], [9.07, 0.53, 9.05], [6.83, 1.94, 9.4], [7.89, 8.59, 9.09], [4.77, 4.5, 8.64], [8.2, 6.37, 8.29], [2.41, 2.26, 4.27], [1.15, 9.25, 9.8], [0.2, 7.65, 1.5], [6.86, 2.71, 2.76], [8.94, 1.54, 3.49], [6.24, 0.29, 5.19], [0.14, 8.72, 7.8], [7.35, 8.32, 4.67], [1.12, 6.48, 4.57], [2.05, 6.23, 2.12], [6.61, 8.64, 7.11]], "W": [[4.71, 3.96, 4.43], [8.86, 6.49, 3.39], [3.1, 6.12, 7.88], [3.22, 2.44, 6.88], [1.88, 1.83, 9.62], [0.36, 1.87, 7.28], [7.68, 4.21, 4.57], [0.48, 6.32, 7.03], [6.14, 5.65, 6.7], [6.09, 3.11, 6.97], [1.94, 4.41, 5.78], [5.22, 3.48, 0.91], [8.86, 4.12, 7.08], [4.75, 1.43, 3.22], [2.97, 3.51, 2.09], [9.38, 2.99, 9.68], [3.87, 6.56, 5.3], [4.18, 8.38, 7.39], [6.87, 5.3, 2.0], [3.64, 9.94, 5.15]]}}, "density": {"method": "The volume that VASP's r²SCAN gave after the learned potential's quench.", "known_error": "Against 31 measured amorphous metals it was 3% high on average, and its root-mean-square error in a change was 9%.", "g_per_cm3": 11.3}, "resistivity": {"method": "Calculated by the Kubo–Greenwood formula, in r²SCAN without spin, by our plane-wave PAW DFT code, at 500 eV on a shifted 3×3×3 mesh. The formula's delta function is broadened to a half-width of 0.1 eV at 1/e of its height. The conductivity is averaged over the axes. The structure is VASP's relaxed one, with no thermal motion, so the temperature enters only by the Fermi function. Spin–orbit coupling, localisation beyond the cell, and a real sample's impurities, voids and surfaces are left out.", "known_error": "It narrowly missed our bar on 93 measured amorphous metals with under 40% of Mn, Fe and Co. It was about 10% low on average, and the root-mean-square error of the logarithm was 26% (32% among films), against 53% for one constant. By a split made afterwards, the 71 that are based on transition metals give 21% against 28%, with 83% of clearly different pairs in the right order, where our bar is 85%. All ten that measure over 300 µΩ cm came out at 0.4 to 0.7 of that. Only one of the 93 held nitrogen, and none was a boride or phosphide of an early transition metal.", "at_300_k_microohm_cm": 162.0, "at_other_broadenings_microohm_cm": {"0.05 eV": 164.0, "0.2 eV": 162.0, "0.4 eV": 154.0}, "notes_on_the_results": {"cautions": ["Among the checked alloys that were calculated at 100 to 200 µΩ cm, one constant did as well as this method (22%), so a small difference from another such alloy may not be real."]}}, "density_of_states": {"method": "Our sums over the same levels, in r²SCAN without spin, by our plane-wave PAW DFT code, each broadened by exp(−x²/s²) with s = 0.15 eV, and counting both spins.", "known_error": "It wasn't checked against measurements. A measured Sommerfeld coefficient is larger than the bare one, by the electrons' coupling to vibrations and spins.", "at_the_fermi_level_per_ev_and_atom": 0.54}, "run_times": ["r²SCAN ground state and Kubo–Greenwood sums in our DFT code (100 atoms): 142 s on 16 vCPUs (AMD EPYC)."]}